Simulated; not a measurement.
{"formula": "La4C7", "space_group": "P2_1/c", "property": "relaxed structure and formation energy", "method": {"name": "r²SCAN", "program": "dft", "known_error": "On alloys and other crystals with few anions or none in our tests, it missed measured formation enthalpies by 0.05 eV per atom and volumes by 1.5% on average. Its competing phases and elements may have used any of our builds. Put on one zero, their energies agreed within 0.13 meV per atom in nine of ten, but about one magnetic run in fifty ended in another state."}, "notes": ["A learned potential took the relaxation's first steps, and DFT finished it. No distortion of lower symmetry was looked for, except any that an order of spins or orbitals brings, so the crystal may be unstable against one.", "The hull is built from a list of measured and predicted phases of these elements, in the same method. Most of those were relaxed by a learned potential and then loosely by DFT, which in a few left the potential's cell as it was.", "A label such as La1 counts that element's sites, in the structure's order."], "caution": "Some of these results are doubtful; see the notes after them.", "structure": {"cell": {"a": 4.005, "b": 14.242, "c": 6.969, "beta": 102.68}, "sites": [["La", "4e", 0.0383, 0.1712, 0.1588], ["La", "4e", 0.3659, 0.0581, 0.7379], ["C", "2a", 0, 0, 0], ["C", "4e", 0.2564, 0.6065, 0.0459], ["C", "4e", 0.3854, 0.6922, 0.0531], ["C", "4e", 0.4745, 0.2232, 0.92]], "relaxed_in": "r²SCAN", "before_relaxation": {"source": "a guess, made by putting other elements into another crystal's structure, and relaxing or resizing it with learned potentials", "space_group": "P2_1/c", "cell": {"a": 3.974, "b": 14.222, "c": 6.912, "beta": 103.16}, "sites": [["La", "4e", 0.0552, 0.1675, 0.1632], ["La", "4e", 0.3701, 0.0589, 0.7407], ["C", "2a", 0, 0, 0], ["C", "4e", 0.2613, 0.6055, 0.0468], ["C", "4e", 0.3773, 0.6926, 0.0469], ["C", "4e", 0.4841, 0.2222, 0.9273]]}}, "values": {"formation_energy_eV_per_atom": -0.313, "energy_above_hull_meV_per_atom": 12, "cohesive_energy_eV_per_atom": 6.59, "band_gap_eV": 0.51, "gap_is_direct": false, "least_direct_gap_eV": 0.53, "density_g_per_cm3": 5.48, "volume_Å3_per_atom": 17.63, "magnetic_order": "none", "dimensions_of_bonding": 3, "is_polar": false, "nearest_neighbours_Å": {"C–C": 1.32, "La–C": 2.6}, "neighbours": {"La1": "9 C at 2.60 to 3.24 Å and 9 La at 3.78 to 4.14 Å [3 more C at 3.53 to 3.58 Å]", "La2": "7 C at 2.66 to 3.10 Å and 9 La at 3.78 to 4.07 Å", "C1": "6 La (2 at 2.67, 2 at 2.71 and 2 at 2.90 Å)", "C2": "1 C at 1.32 Å and 4 La at 2.69 to 2.90 Å", "C3": "2 C at 1.32 and 1.33 Å (174° apart) and 4 La at 2.72 to 3.10 Å", "C4": "1 C at 1.33 Å and 4 La at 2.60 to 2.76 Å"}, "lowest_mixture_of_other_formulas": [{"formula": "LaC2", "space_group": "C2/c", "share_of_atoms": 0.818, "formation_energy_eV_per_atom": -0.324, "structure_is_from": "Alexandria"}, {"formula": "LaC", "space_group": "P-1", "share_of_atoms": 0.182, "formation_energy_eV_per_atom": -0.287, "structure_is_from": "Alexandria"}], "energy_above_that_mixture_meV_per_atom": 5}, "notes_on_the_results": {"notes": ["With a gap as narrow as this crystal's, r²SCAN can put the wrong valley lowest, as it does in Ge.", "Through its 9 C, La1 shares faces with 3 La, edges with 9 La, and corners with 4 La. Through its 7 C, La2 shares a face with 1 La, edges with 10 La, and corners with 5 La.", "The formation energy is relative to double hcp La and graphite.", "The crystal lies 12 meV per atom above another structure of this formula, one built by analogy with a form of Y₄C₇, in space group P2_1/c too but with its atoms arranged differently. That structure has a formation energy of −0.325 eV per atom and 17.6 Å³ per atom, and is listed with 44 atoms in its primitive cell. On its own mesh of k-points, that structure's gap is 0.9 eV in r²SCAN (a full calculation, which looks between those k-points, may find it up to 1 eV narrower, or closed).", "The LaC₂ in the mixture lies 2 meV per atom below a measured form, which is in space group I4/mmm (COD 4124622).", "The relaxed crystal is itself among the listed phases, one built by analogy with a form of Y₄C₇.", "No moments survive from a start with parallel spins.", "The band gap is indirect, from a point near k = (0.51, 0.16, −0.36) to the zone-boundary point k = (0.5, 0, 0). The least direct gap lies at the zone-boundary point k = (0.5, 0, 0). Here k is in the reciprocal axes of the conventional cell.", "At its size, the gap in r²SCAN is typically 20 to 40% too narrow, by our tests, and can be under half the real one."]}, "run_times": {"relaxation_and_ground_state": ["The learned potential PET-MAD, first guess at the structure, which DFT may not use (22 atoms): 12 s on 4 vCPUs (Intel Xeon).", "r²SCAN single point (22 atoms, 24 k-points, spin-polarised): 35 s on 4 vCPUs (Intel Xeon).", "r²SCAN single point, 2 runs (22 atoms): 12 s (108 k-points) and 21 s (128 k-points) on 16 vCPUs (Intel Xeon).", "r²SCAN relaxation (22 atoms, 56 k-points, 8 steps): 9 s on 16 vCPUs (AMD EPYC).", "r²SCAN single point with band energies, 3 runs (22 atoms, 72 k-points): from 6 s (bands at 31 k-points) to 22 s (bands at 144 k-points) on 16 vCPUs, summing to 44 s.", "Together these used 26 vCPU-minutes."]}}